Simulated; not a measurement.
{"formula": "Ca2PdAu6", "space_group": "P-3m1", "property": "relaxed structure and formation energy", "method": {"name": "r²SCAN", "program": "dft", "known_error": "On alloys and other crystals with few anions or none in our tests, it missed measured formation enthalpies by 0.05 eV per atom and volumes by 1.5% on average. Its competing phases and elements may have used any of our builds. Put on one zero, their energies agreed within 0.13 meV per atom in nine of ten, but about one magnetic run in fifty ended in another state."}, "notes": ["A learned potential took the relaxation's first steps, and DFT finished it. No distortion of lower symmetry was looked for, except any that an order of spins or orbitals brings, so the crystal may be unstable against one.", "The values with spin–orbit coupling rest on a further run, with no atom moved. All the others leave it out.", "The hull is built from a list of measured and predicted phases of these elements, in the same method. Most of those were relaxed by a learned potential and then loosely by DFT, which in a few left the potential's cell as it was.", "In our tests the cohesive energies of 22 transition metals missed by 0.4 eV per atom on average, and a compound carries its elements' errors in proportion.", "The states at the Fermi level are averaged over about 0.1 eV.", "The formation energy is relative to fcc Ca, fcc Pd (ferromagnetic in r²SCAN, unlike the real metal; the moments lower that metal by about 10 meV per Pd atom) and fcc Au.", "Our list of phases has no other structure of this formula, so none was compared."], "structure": {"cell": {"a": 5.639, "c": 6.638}, "sites": [["Ca", "2d", "1/3", "2/3", 0.1229], ["Pd", "1a", 0, 0, 0], ["Au", "6i", 0.1712, 0.8288, 0.6782]], "relaxed_in": "r²SCAN", "before_relaxation": {"source": "a calculated one from the Alexandria database", "space_group": "P-3m1", "cell": {"a": 5.666, "c": 6.773}, "sites": [["Ca", "2d", "1/3", "2/3", 0.1219], ["Pd", "1a", 0, 0, 0], ["Au", "6i", 0.1708, 0.8292, 0.6782]]}}, "values": {"formation_energy_eV_per_atom": -0.559, "energy_above_hull_meV_per_atom": 29, "cohesive_energy_eV_per_atom": 3.76, "band_gap_eV": 0.0, "states_at_fermi_level_per_eV_per_atom": 0.27, "unenhanced_sommerfeld_coefficient_mJ_per_K2_per_mol_of_atoms": 0.64, "density_g_per_cm3": 12.43, "volume_Å3_per_atom": 20.31, "magnetic_order": "none", "formation_energy_with_spin_orbit_eV_per_atom": -0.568, "band_gap_with_spin_orbit_eV": 0.0, "states_at_fermi_level_with_spin_orbit_per_eV_per_atom": 0.28, "dimensions_of_bonding": 3, "is_polar": false, "nearest_neighbours_Å": {"Pd–Au": 2.71, "Ca–Au": 3.11}, "neighbours": {"Ca": "9 Au (6 at 3.11 and 3 at 3.35 Å), 3 Pd at 3.36 Å and 3 Ca at 3.64 Å", "Pd": "6 Au at 2.71 Å and 6 Ca at 3.36 Å [icosahedron]", "Au": "1 Pd at 2.71 Å, 6 Au (2 at 2.74 and 4 at 2.90 Å) and 3 Ca (2 at 3.11 and 1 at 3.35 Å)"}, "lowest_mixture_of_other_formulas": [{"formula": "Ca2Au7", "space_group": "Cmcm", "share_of_atoms": 0.667, "formation_energy_eV_per_atom": -0.571, "structure_is_by_analogy": true}, {"formula": "Ca2Pd3Au4", "space_group": "Fmmm", "share_of_atoms": 0.333, "formation_energy_eV_per_atom": -0.624, "structure_is_from": "Alexandria"}], "energy_above_that_mixture_meV_per_atom": 29}, "notes_on_the_results": {"notes": ["No lower state came from starting with parallel spins."]}, "run_times": {"relaxation_and_ground_state": ["The learned potential PET-MAD, first guess at the structure, which DFT may not use (9 atoms): 13 s on 4 vCPUs (AMD EPYC).", "r²SCAN single point, 5 runs (9 atoms): from 9 s (243 k-points, light settings) to 18 s (486 k-points) on 4 vCPUs (AMD EPYC), summing to 67 s.", "r²SCAN relaxation (9 atoms, 288 k-points, 6 steps): 13 s on 16 vCPUs (AMD EPYC).", "r²SCAN single point with band energies (9 atoms, 288 k-points, bands at 131 k-points): 9 s on 16 vCPUs (AMD EPYC).", "r²SCAN single point with density of states (9 atoms, 5×5×5 k-mesh, 10×10×10 k-mesh for the density of states): 22 s on 4 vCPUs (AMD EPYC).", "r²SCAN+SOC single point with density of states (9 atoms, 5×5×5 k-mesh, 10×10×10 k-mesh for the density of states): 28 s on 16 vCPUs (AMD EPYC).", "Together these used 20 vCPU-minutes."]}}